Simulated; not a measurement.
{"formula": "ZnSiP2", "space_group": "I-42d", "property": "relaxed structure and ground state", "method": {"name": "vdW-DF-cx", "program": "VASP 6.6.1", "in_general": "The crystal is relaxed with density functional theory in VASP, a plane-wave PAW code, using vdW-DF-cx, a nonlocal van der Waals functional, with spin. DFT starts from a learned potential's guess (PET-MAD or PET-OMat) where that lies near the starting structure, and from the starting structure too where the guess goes far. A few collinear magnetic orders are tried wherever a moment survives, and the relaxation keeps the starting symmetry unless such an order lowers it. All this is at 0 K, for perfectly ordered crystals, without zero-point energy, spin–orbit coupling or a Hubbard U. VASP gives the energies, forces and stresses, and our own optimiser moves the atoms and the cell, with the stress corrected for the finite cutoff."}, "values": {"volume_Å3_per_atom": 18.86, "density_g_per_cm3": 3.42, "formation_energy_eV_per_atom": -0.313, "band_gap_eV": 1.25, "least_direct_gap_eV": 1.25, "magnetic_order": "none"}, "structure": {"cell": {"a": 5.37, "c": 10.467}, "sites": [["Zn", "4a", 0, 0, 0], ["Si", "4b", 0, 0, 0.5], ["P", "8d", 0.265, 0.25, 0.125]], "relaxed_in": "vdW-DF-cx", "starting_structure": "a calculated one from the Open Quantum Materials Database", "before_relaxation": {"space_group": "I-42d", "cell": {"a": 5.412, "c": 10.493}, "sites": [["Zn", "4a", 0, 0, 0], ["Si", "4b", 0, 0, 0.5], ["P", "8d", 0.2675, 0.25, 0.125]]}}, "notes_on_the_results": {"notes": ["Relaxed ZnSiP₂: space group I-42d, 8 atoms in the primitive cell, 18.86 Å³ per atom, 3.42 g/cm³", "Neighbours: Zn has 4 P at 2.35 Å [ZnP₄ tetrahedron]. Si has 4 P at 2.26 Å [SiP₄ tetrahedron]. P has 2 Si at 2.26 Å and 2 Zn at 2.35 Å. The shortest Zn–Zn distance is 3.75 Å, Zn–Si 3.75 Å and Si–Si 3.75 Å.", "Formation energy: −0.313 eV per atom, from hcp Zn (space group P6_3/mmc), Si (space group Fd-3m) and black P (space group Cmce; measured enthalpies start from red P or else from white P, which lies higher).", "Magnetism: no moments survive from a start with parallel spins.", "Band gap (vdW-DF-cx): 1.25 eV, direct, at Γ."]}, "run_times": {"this_calculation": ["VASP, vdW-DF-cx single point, 2 runs (8 atoms): 25 s (32 k-points, spin-polarised, light settings) and 26 s (147 k-points) on 16 vCPUs.", "The learned potential PET-OMat, finite-difference Hessian to precondition DFT's relaxation (8 atoms): 13 s on 4 vCPUs (AMD EPYC).", "VASP, vdW-DF-cx relaxation (8 atoms, 32 k-points, 3 steps): 64 s on 16 vCPUs (Intel Xeon).", "VASP, vdW-DF-cx single point with band energies (8 atoms, 75 k-points, bands at 72 k-points): 43 s on 16 vCPUs (Intel Xeon).", "Together these used 43 vCPU-minutes."]}}